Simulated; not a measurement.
{"formula": "AgCd2AlTe4", "space_group": "I-42m", "property": "surface energy and band edges", "of": {"face": "(1 1 0)", "terminations": ["Te, with 2 Cd at 0.10 Å beneath it as cut", "AgAlTe2, with Te at 2.17 Å beneath it as cut"]}, "method": {"name": "r²SCAN+rVV10 on a slab, with HSE06 for the band edges that are marked so", "program": "dft", "known_error": "In our tests on ten faces, ionisation energies were on average 0.4 eV off in HSE06 and 0.8 in r²SCAN, and up to 1.1 and 1.7 too low (MgO), and seven faces' affinities 0.3 and 0.4 eV off on average, and up to 0.9 and 1.2; the surface energy is untested."}, "notes": ["The cut breaks 3.5 Cd–Te (2.82 Å), 1.8 Ag–Te (2.79 Å) and 1.8 Al–Te (2.63 Å) bonds per nm², for the two new faces together.", "The slab's two sides differ, so its energy and stress are their means, and any pair of numbers is in the order of the terminations.", "The slab is bare and stoichiometric. A learned potential (PET-OMat) chose its cut and starting positions, from which r²SCAN+rVV10 relaxed it, with its middle held. A reconstruction may have been missed.", "The remaining notes are on the crystal's structure and ground state.", "r²SCAN+rVV10 puts Cu's and Ag's filled d levels too high, so such a compound's gap is typically 0.6 to 1.1 eV too narrow, and can close.", "With spin–orbit coupling a gap in r²SCAN+rVV10 is usually too narrow, so it needn't be nearer the real one than the gap without."], "values": {"mean_surface_energy_J_per_m2": 0.41, "ionisation_energy_eV": [5.49, 5.45], "electron_affinity_eV": [4.08, 4.04], "ionisation_energy_hse06_eV": [5.76, 5.7], "electron_affinity_hse06_eV": [3.93, 3.88], "mean_tensile_surface_stress_averaged_over_directions_N_per_m": 0.4, "outer_atoms_move_out_from_slab_middle_A": [{"Te": 0.43}, {"Ag": -0.62, "Al": -0.58, "Te": 0.24}]}, "structure": {"cell": {"a": 6.43, "c": 12.526}, "sites": [["Ag", "2a", 0, 0, 0], ["Cd", "4d", 0, 0.5, 0.25], ["Al", "2b", 0, 0, 0.5], ["Te", "8i", 0.2391, 0.2391, 0.3825]], "relaxed_in": "r²SCAN+rVV10", "starting_structure": "a calculated one, made by putting other elements into a structure from the Materials Project or the Crystallography Open Database and relaxing it with the learned potential PET-OMat", "slab": {"atoms": 40, "thickness_A": 22.7, "surface_cell": {"a": 7.74, "b": 7.74, "gamma": 108.0}}}, "ground_state": {"method": "r²SCAN+rVV10", "program": "dft", "energy_above_hull_meV_per_atom": 1, "magnetic_order": "none"}, "notes_on_the_results": {"notes": ["The values leave out spin–orbit coupling, which takes the crystal's gap from 1.41 to 1.21 eV, and can move both band edges."]}, "run_times": {"this_property": ["The learned potential PET-OMat, first guess at the structure, which DFT may not use (8 atoms): 11 s on 4 vCPUs (Intel Xeon).", "The learned potential PET-OMat, screening and relaxations of candidate slabs, 3 runs (at most 128 atoms): from 47 s (1 face) to 5.7 min (13 faces) on 16 vCPUs, summing to 7.7 min.", "r²SCAN+rVV10 single point, 7 runs (cell with vacuum): from 11 s (24 atoms, 9 k-points) to 79 s (64 atoms, 8 k-points) on 16 vCPUs (AMD EPYC), summing to 3.9 min.", "r²SCAN+rVV10 single point, 6 runs: from 7 s (8 atoms, 4×4×4 k-mesh) to 1.9 min (16 atoms, 16 k-points, cell with vacuum) on 4 vCPUs, summing to 3.3 min.", "r²SCAN+rVV10 relaxation in a fixed cell (24 atoms, 9 k-points, cell with vacuum, 5 steps): 5 s on one H100 GPU.", "r²SCAN+rVV10 relaxation in a fixed cell, 4 runs (cell with vacuum): from 20 s (24 atoms, 9 k-points, 5 steps) to 2.8 min (64 atoms, 6 k-points, 8 steps) on 16 vCPUs (AMD EPYC), summing to 5.3 min.", "r²SCAN+rVV10 relaxation in a fixed cell (16 atoms, 9 k-points, cell with vacuum, 5 steps): 55 s on 4 vCPUs (Intel Xeon Platinum 8488C).", "r²SCAN+rVV10 single point with band energies, 3 runs (cell with vacuum): from 28 s (24 atoms, 16 k-points, bands at 16 k-points) to 2.6 min (64 atoms, 8 k-points, bands at 14 k-points) on 16 vCPUs (AMD EPYC), summing to 4.2 min.", "r²SCAN+rVV10 single point with band energies, 2 runs (8 atoms, bands at 1 k-point): 7 s (32 k-points) and 9 s (75 k-points) on 4 vCPUs (AMD EPYC).", "HSE06 single point with band energies (8 atoms, 75 k-points, bands at 1 k-point): 34 s on 16 vCPUs (AMD EPYC).", "HSE06 single point, 2 runs (4 k-points, cell with vacuum): 3.4 min (16 atoms) and 7.2 min (24 atoms) on 16 vCPUs (AMD EPYC).", "HSE06 single point (48 atoms, 2 k-points, cell with vacuum): 40 min on 32 vCPUs (AMD EPYC).", "Together these used 31 vCPU-hours and 5 s of an H100.", "These runs were for 3 cuts of its faces together."]}}